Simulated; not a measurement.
{"formula": "NiIr2Pt", "space_group": "P4mm", "property": "Bader charges", "method": {"name": "r²SCAN, with Bader's analysis of the density", "program": "our DFT code", "known_error": "In our tests on over 100 crystals, our DFT code's and VASP's mean charges of an element differed by 0.01 e in the median, and by about 0.3 e at most, in perchlorates, where our DFT code's match a calculation with all the electrons."}, "notes": ["Sites are numbered by element in the order of the structure's list, and are given only where an element's atoms differ by 0.05 e or more.", "A Bader charge is not an oxidation state: in a salt it's usually smaller, and in an alloy it also counts how the atoms share the space.", "Our own script averages the atoms' charges, and gives any maximum of the density on a bond between two like atoms of a non-metal or metalloid to those atoms.", "Electrons between the atoms, as in an electride, count as an atom's unless the density has a maximum there.", "The values leave out spin–orbit coupling."], "caution": "The crystal's structure or ground state is in some doubt; see the notes after the results.", "structure": {"cell": {"a": 2.714, "c": 7.393}, "sites": [["Ni", "1a", 0, 0, 0], ["Ir", "1a", 0, 0, 0.4843], ["Ir", "1b", 0.5, 0.5, 0.2335], ["Pt", "1b", 0.5, 0.5, 0.7568]], "relaxed_in": "r²SCAN", "starting_structure": "a calculated one from the Alexandria database"}, "values": {"mean_charges_e": {"Ni": 0.34, "Ir": -0.03, "Pt": -0.28}, "charges_of_unlike_sites_e": {"Ir1": 0.06, "Ir2": -0.13}, "mean_basin_volumes_Å3": {"Ni": 9.8, "Ir": 14.5, "Pt": 15.7}}, "ground_state": {"method": "r²SCAN", "program": "our DFT code", "energy_above_hull_meV_per_atom": 64, "magnetic_order": "antiferromagnetic", "kind_of_order_is_decided_in_this_method": false}, "notes_on_the_results": {"notes": ["The remaining notes are on the crystal's structure and ground state.", "The magnetic order is undecided, since the lowest states are too close to rank with confidence. DFT often gives a metal weak moments that the real one lacks, so this one's may not be real."]}, "run_times": {"this_property": ["Our DFT code, r²SCAN single point with Bader charges (8 atoms, 1,944 k-points, spin-polarised): 48 s on 16 vCPUs (AMD EPYC)."]}}